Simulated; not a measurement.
{"material": "amorphous Al₀.₇Si₀.₃O₁.₆₅ on InAlAs₂", "family": "amorphous insulators on silicon, germanium and other cubic channels", "design": {"channel": "InAlAs2", "host": "Al", "guest": "Si", "share": 0.3, "nitrogen": 0}, "what": "one cell of amorphous Al₀.₇Si₀.₃O₁.₆₅", "formula": "Al32O76Si14", "method": "Quenched from the melt with the learned potential PET-MAD, which also gave the vibrations, and relaxed with its cell in r²SCAN (our DFT code). The gap with vibrations is from one snapshot, so its difference from the gap at rest is noisy. A gap is at Γ. It passes over one filled level for every 20 anions, and up to as many empty ones that are spread over fewer than ten atoms. Our DFT code is version 0.2.0, and VASP is version 6.6.1, in our patched build r10. PET-MAD gives forces in two ways, as the gradient of its energy and by a quicker direct prediction, which needn't agree with it. This cell was quenched with the gradient, and the glasses in the method's own check against measurements with the direct forces. The optical permittivity is from r²SCAN in VASP.", "check_against_measurements": {"summary": "This method failed its check, against internal photoemission from one group on 12 channels and photoemission from seven groups on silicon. Between channels, a change in the insulator's conduction edge over the channel's valence edge was 0.68 eV off (root mean square), where 0.5 was allowed and predicting no change gives 0.70. A change of insulator was 0.69 eV off for electrons, against 0.64, and 0.87 for holes, against 0.92. Without silica, both were about twice as far off as predicting no change. Against internal photoemission, the conduction edges of insulators other than silica lay 0.5 eV too low on silicon, on average, and 0.5 eV too high on germanium. Barriers for holes were 0.7 eV too high on average, and Al₂O₃'s and HfO₂'s on silicon 0.9 to 2.3 eV too high. Nine of the alloy channels weren't compared, SiGe among them. The channel's gap, which the barrier for electrons subtracts, is unchecked, as are the density, the permittivity and the bonds.", "properties": {}}, "caveats": ["By our own rule, a cell is partly crystallised if its cations' strongest Bragg peak is over half a perfect crystal's. Glassy ones have 0.15 to 0.4 of it, and some lie between.", "The hybrid's gaps of these glasses can miss those of real films by about 2 eV either way. Silica's is 9.9 eV against a measured 8.9 (Afanas'ev and Stesmans, 2000)."], "quench_ps": 13.8, "partly_crystallised": false, "density_g_cm3": 2.53, "optical_permittivity_zz": 2.377, "gap_ev": {"r2scan": 4.867, "hse06": 5.927, "dielectric_dependent_pbe0": 8.395, "dielectric_dependent_pbe0_with_vibrations": 8.045}, "cations": {"Al": {"anions_around": 4.5, "median_bond_angstrom": 1.804}, "Si": {"anions_around": 4.0, "median_bond_angstrom": 1.622}}, "largest_force_left_ev_angstrom": 0.014, "structure_from_learned_potential": {"lattice_angstrom": [[11.848, 0.0, 0.0], [0.0, 11.848, 0.0], [0.0, 0.0, 11.848]], "sites_fractional": [["Al", 0.7048, 0.5455, 0.5377], ["O", 0.095, 0.0857, 0.3579], ["O", 0.4869, 0.5093, 0.8442], ["O", 0.1717, 0.7428, 0.2712], ["Si", 0.5373, 0.0784, 0.7838], ["Al", 0.5485, 0.7599, 0.5587], ["O", 0.0706, 0.8852, 0.7217], ["Si", 0.7611, 0.9543, 0.3884], ["Al", 0.161, 0.0581, 0.8598], ["Al", 0.6544, 0.7091, 0.3762], ["Si", 0.5436, 0.7222, 0.1444], ["O", 0.0677, 0.8766, 0.4406], ["O", 0.0387, 0.3117, 0.8103], ["O", 0.6061, 0.2227, 0.4749], ["O", 0.6464, 0.5044, 0.6688], ["Al", 0.7331, 0.2451, 0.8114], ["Al", 0.9484, 0.646, 0.8935], ["O", 0.2771, 0.3832, 0.7884], ["Al", 0.8903, 0.5733, 0.3217], ["Si", 0.334, 0.4126, 0.6618], ["O", 0.9176, 0.5167, 0.8395], ["Si", 0.3589, 0.0526, 0.1654], ["O", 0.2959, 0.1402, 0.2423], ["O", 0.9735, 0.6514, 0.4431], ["O", 0.1991, 0.7507, 0.0621], ["O", 0.8371, 0.2252, 0.495], ["O", 0.6128, 0.7325, 0.8699], ["O", 0.9504, 0.4365, 0.3667], ["O", 0.141, 0.133, 0.7355], ["O", 0.2831, 0.9393, 0.1365], ["O", 0.4989, 0.9528, 0.8057], ["O", 0.746, 0.4024, 0.4698], ["O", 0.6592, 0.0925, 0.0901], ["Al", 0.8612, 0.7329, 0.5], ["O", 0.7628, 0.9344, 0.9436], ["O", 0.47, 0.0414, 0.4612], ["O", 0.1571, 0.3098, 0.3458], ["O", 0.7718, 0.6124, 0.4054], ["O", 0.7022, 0.9876, 0.2662], ["Al", 0.2528, 0.7011, 0.9162], ["Si", 0.565, 0.4359, 0.7479], ["O", 0.8653, 0.8464, 0.6158], ["O", 0.9824, 0.6349, 0.0402], ["Si", 0.1029, 0.7556, 0.7385], ["Al", 0.1799, 0.2643, 0.7916], ["Al", 0.0373, 0.5689, 0.5468], ["O", 0.1141, 0.5295, 0.2121], ["Al", 0.9571, 0.9532, 0.6624], ["Al", 0.3558, 0.4462, 0.9089], ["Si", 0.869, 0.6387, 0.1238], ["O", 0.6345, 0.6949, 0.2384], ["O", 0.0783, 0.179, 0.1435], ["O", 0.7654, 0.8193, 0.4123], ["O", 0.9426, 0.4645, 0.6056], ["Al", 0.2937, 0.8052, 0.2128], ["O", 0.9853, 0.044, 0.5455], ["O", 0.8728, 0.0947, 0.1081], ["Al", 0.906, 0.3693, 0.4932], ["Al", 0.446, 0.9281, 0.3731], ["O", 0.8387, 0.7427, 0.8381], ["O", 0.4245, 0.7517, 0.2022], ["O", 0.7418, 0.2298, 0.2979], ["O", 0.4646, 0.3803, 0.6703], ["Al", 0.5094, 0.8103, 0.7852], ["Al", 0.7487, 0.0744, 0.9669], ["O", 0.051, 0.9565, 0.0994], ["Al", 0.1889, 0.8014, 0.4083], ["Al", 0.1708, 0.8978, 0.0429], ["O", 0.2654, 0.3233, 0.5876], ["O", 0.5283, 0.618, 0.0602], ["O", 0.5885, 0.6346, 0.493], ["O", 0.6583, 0.115, 0.8417], ["Si", 0.3088, 0.6836, 0.63], ["O", 0.9441, 0.6962, 0.2297], ["Si", 0.3751, 0.1976, 0.9492], ["O", 0.3189, 0.5467, 0.6379], ["Al", 0.7325, 0.7932, 0.9467], ["Al", 0.6005, 0.9684, 0.151], ["O", 0.2823, 0.562, 0.9444], ["Si", 0.7236, 0.2701, 0.4268], ["O", 0.1353, 0.4804, 0.4731], ["O", 0.0274, 0.2771, 0.5483], ["O", 0.7936, 0.6505, 0.6069], ["Al", 0.0965, 0.4474, 0.3248], ["O", 0.8883, 0.9964, 0.362], ["Al", 0.7612, 0.1212, 0.202], ["Al", 0.9309, 0.1739, 0.6032], ["O", 0.0507, 0.6653, 0.6547], ["Al", 0.1543, 0.331, 0.4959], ["O", 0.0298, 0.1001, 0.9377], ["Al", 0.9365, 0.4108, 0.7477], ["O", 0.4016, 0.7418, 0.8815], ["O", 0.472, 0.9954, 0.2293], ["O", 0.4037, 0.1065, 0.048], ["O", 0.3092, 0.8774, 0.3549], ["Al", 0.505, 0.6405, 0.9221], ["O", 0.7787, 0.7061, 0.053], ["O", 0.9132, 0.0834, 0.7286], ["Al", 0.7723, 0.7591, 0.7046], ["O", 0.5429, 0.8267, 0.4245], ["O", 0.3925, 0.3266, 0.9832], ["O", 0.4439, 0.1637, 0.8359], ["O", 0.6947, 0.0218, 0.4871], ["Si", 0.0156, 0.999, 0.4181], ["O", 0.4311, 0.7475, 0.6491], ["O", 0.2407, 0.7323, 0.7407], ["O", 0.0856, 0.7121, 0.8679], ["Al", 0.157, 0.1803, 0.2672], ["O", 0.589, 0.8411, 0.0817], ["O", 0.5617, 0.1057, 0.6524], ["Al", 0.9523, 0.184, 0.8374], ["O", 0.8494, 0.2844, 0.7195], ["O", 0.6309, 0.8087, 0.6724], ["O", 0.2096, 0.9328, 0.909], ["Si", 0.0075, 0.0837, 0.0792], ["O", 0.8269, 0.1989, 0.9189], ["Si", 0.5786, 0.0946, 0.5183], ["Al", 0.0882, 0.6653, 0.1658], ["O", 0.2412, 0.1842, 0.9118], ["O", 0.6313, 0.3441, 0.8195], ["O", 0.8313, 0.5279, 0.1894], ["O", 0.2452, 0.7204, 0.5181]]}, "structure_after_r2scan": {"lattice_angstrom": [[11.822, 0.022, 0.227], [0.022, 11.609, -0.243], [0.227, -0.243, 11.833]], "sites_fractional": [["Al", 0.7006, 0.5507, 0.5441], ["O", 0.1049, 0.0808, 0.3522], ["O", 0.4781, 0.4968, 0.8447], ["O", 0.1764, 0.7395, 0.2723], ["Si", 0.5418, 0.0725, 0.7877], ["Al", 0.5434, 0.7684, 0.5584], ["O", 0.0704, 0.9085, 0.7344], ["Si", 0.7693, 0.9537, 0.3759], ["Al", 0.1415, 0.0352, 0.8436], ["Al", 0.6537, 0.7034, 0.3745], ["Si", 0.5438, 0.6976, 0.1461], ["O", 0.0777, 0.8768, 0.4473], ["O", 0.0351, 0.3282, 0.8275], ["O", 0.6112, 0.2289, 0.5026], ["O", 0.6345, 0.5174, 0.6747], ["Al", 0.7406, 0.2407, 0.8045], ["Al", 0.927, 0.665, 0.9091], ["O", 0.2738, 0.3747, 0.7814], ["Al", 0.8935, 0.5687, 0.321], ["Si", 0.3344, 0.4074, 0.6561], ["O", 0.8977, 0.5369, 0.8405], ["Si", 0.371, 0.0483, 0.1568], ["O", 0.3092, 0.1403, 0.2392], ["O", 0.974, 0.6524, 0.442], ["O", 0.1991, 0.7503, 0.0626], ["O", 0.8424, 0.2276, 0.4985], ["O", 0.6115, 0.7264, 0.8693], ["O", 0.9535, 0.4333, 0.3677], ["O", 0.1042, 0.14, 0.743], ["O", 0.2853, 0.9376, 0.134], ["O", 0.5, 0.9508, 0.8274], ["O", 0.7508, 0.4086, 0.4859], ["O", 0.6537, 0.1161, 0.0995], ["Al", 0.8561, 0.7337, 0.496], ["O", 0.7285, 0.9424, 0.9942], ["O", 0.4774, 0.0507, 0.4485], ["O", 0.1631, 0.3091, 0.3418], ["O", 0.7728, 0.6112, 0.406], ["O", 0.7147, 0.9868, 0.2545], ["Al", 0.253, 0.7049, 0.9148], ["Si", 0.5607, 0.4295, 0.742], ["O", 0.864, 0.8515, 0.6115], ["O", 0.0002, 0.618, 0.0404], ["Si", 0.0945, 0.7697, 0.7494], ["Al", 0.17, 0.2644, 0.8021], ["Al", 0.0382, 0.5796, 0.5486], ["O", 0.1203, 0.5239, 0.2113], ["Al", 0.9541, 0.9593, 0.6587], ["Al", 0.3432, 0.4415, 0.9065], ["Si", 0.884, 0.6256, 0.1213], ["O", 0.626, 0.6632, 0.2412], ["O", 0.0877, 0.1766, 0.1402], ["O", 0.7656, 0.8175, 0.4029], ["O", 0.9499, 0.4736, 0.6129], ["Al", 0.2951, 0.8039, 0.208], ["O", 0.99, 0.0493, 0.5454], ["O", 0.8712, 0.1091, 0.1105], ["Al", 0.9123, 0.374, 0.4995], ["Al", 0.4545, 0.9312, 0.3608], ["O", 0.8267, 0.7744, 0.8399], ["O", 0.4219, 0.7384, 0.1932], ["O", 0.7366, 0.2383, 0.3113], ["O", 0.4649, 0.3736, 0.6609], ["Al", 0.5089, 0.8071, 0.7896], ["Al", 0.7449, 0.0913, 0.9754], ["O", 0.044, 0.9547, 0.1003], ["Al", 0.1992, 0.7996, 0.41], ["Al", 0.17, 0.8996, 0.0451], ["O", 0.2734, 0.3208, 0.5716], ["O", 0.5317, 0.5962, 0.0519], ["O", 0.5866, 0.6371, 0.4954], ["O", 0.6643, 0.1094, 0.8418], ["Si", 0.3061, 0.6852, 0.6356], ["O", 0.9466, 0.693, 0.2291], ["Si", 0.3657, 0.1898, 0.9414], ["O", 0.3178, 0.5462, 0.6433], ["Al", 0.7188, 0.7908, 0.9601], ["Al", 0.6268, 0.9606, 0.1259], ["O", 0.2661, 0.5609, 0.9359], ["Si", 0.726, 0.2742, 0.4432], ["O", 0.1379, 0.4858, 0.4726], ["O", 0.0323, 0.2814, 0.5481], ["O", 0.7916, 0.6551, 0.6085], ["Al", 0.1015, 0.4468, 0.3251], ["O", 0.9, 0.9893, 0.3594], ["Al", 0.7547, 0.1349, 0.2055], ["Al", 0.9329, 0.1812, 0.6073], ["O", 0.0486, 0.6874, 0.6522], ["Al", 0.1589, 0.3333, 0.4912], ["O", 0.0212, 0.0923, 0.9375], ["Al", 0.9373, 0.4238, 0.7561], ["O", 0.4019, 0.7357, 0.8841], ["O", 0.4842, 0.9856, 0.2105], ["O", 0.4022, 0.0995, 0.0347], ["O", 0.317, 0.878, 0.3508], ["Al", 0.5045, 0.6316, 0.919], ["O", 0.8095, 0.6934, 0.0303], ["O", 0.8948, 0.0857, 0.7282], ["Al", 0.7674, 0.7699, 0.7059], ["O", 0.5429, 0.8272, 0.4212], ["O", 0.3657, 0.3223, 0.9838], ["O", 0.4494, 0.169, 0.8308], ["O", 0.7004, 0.0258, 0.4763], ["Si", 0.024, 0.9976, 0.4171], ["O", 0.4264, 0.7532, 0.6546], ["O", 0.232, 0.7347, 0.7506], ["O", 0.061, 0.7333, 0.8747], ["Al", 0.1668, 0.1764, 0.2619], ["O", 0.606, 0.8112, 0.0871], ["O", 0.5624, 0.0774, 0.6524], ["Al", 0.9586, 0.1855, 0.8361], ["O", 0.8589, 0.2914, 0.718], ["O", 0.6257, 0.815, 0.6735], ["O", 0.2081, 0.9244, 0.9077], ["Si", 0.0056, 0.0855, 0.08], ["O", 0.8271, 0.2074, 0.9181], ["Si", 0.5821, 0.0932, 0.5188], ["Al", 0.0961, 0.6595, 0.1628], ["O", 0.2377, 0.1649, 0.8937], ["O", 0.6326, 0.3347, 0.8001], ["O", 0.8359, 0.5195, 0.1878], ["O", 0.2509, 0.7228, 0.5225]]}, "run_times": ["r²SCAN and HSE06 on the channel's crystal in our DFT code (8 atoms): 322 s on 16 vCPUs (Intel Xeon).", "melt and quench of the insulator on the channel with PET-MAD, 10 runs (267 atoms): 872 to 1,167 s each on 16 vCPUs (AMD EPYC, Intel Xeon).", "r²SCAN relaxation of the stack in our DFT code, 10 runs (267 atoms): 198 to 991 s each on 16 vCPUs (AMD EPYC, Intel Xeon).", "melt, quench and vibrations of the glass with PET-MAD, on its energy's gradient, 6 runs (122 atoms): 3,114 to 6,176 s each on 4 vCPUs (AMD EPYC, Intel Xeon).", "r²SCAN relaxation of the glass in our DFT code, 6 runs (122 atoms): 150 to 490 s each on 16 vCPUs (AMD EPYC, Intel Xeon).", "levels of the glass in our DFT code, once with HSE06 and twice with dielectric-dependent PBE0, 6 runs (122 atoms): 171 to 415 s each on 16 vCPUs (AMD EPYC, Intel Xeon)."]}